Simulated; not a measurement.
{"formula": "La2Mo2O7", "space_group": "I4_1/a", "property": "lattice thermal conductivity", "of": {"temperature_K": 600}, "method": {"name": "the phonons' Boltzmann equation with three-phonon, four-phonon and isotope scattering but none by spins, and wave-like tunnelling between branches, on forces from r²SCAN+U", "program": "The DFT code, phono3py 4.13 and FourPhonon 1.3, with our own scripts for the force constants", "known_error": "Our test against measurement left out runs that failed such a check."}, "notes": ["The crystal is taken as perfectly ordered, and any mixing of its elements on one kind of site, as in a solid solution, would usually lower the conductivity, and greatly if their masses differ widely.", "The forces are those of the ferromagnetic state that was calculated, at 0 K. Heat that the spins carry is left out, and so is their scattering of phonons. That scattering would lower the lattice's part, above all where the spins are disordered. In our test at 300 K, MnF₂, MnO and MnTe, and NiO and Fe₂O₃ with a U, came out at 0.7 to 1.4 times their measured conductivities, but Cr₂O₃ at 3.4 times.", "Wavevectors q are in the reciprocal axes of the conventional cell.", "The remaining notes are on the crystal's structure and ground state.", "The gap in r²SCAN+U may be too narrow, but a U on Mo or W can also open a gap in a crystal that is really a metal.", "r²SCAN+U can choose the wrong magnetic order, or give one to a crystal that really has none.", "With a U, an order of the d orbitals can distort a crystal far more than it really does."], "caution": "Some of these results are doubtful; see the notes after them.", "values": {"conductivity_W_per_m_K": null}, "structure": {"origin_choice": 2, "cell": {"a": 7.515, "c": 10.624}, "sites": [["La", "8c", 0, 0, 0], ["Mo", "8d", 0, 0, 0.5], ["O", "4a", 0, 0.25, 0.125], ["O", "8e", 0, 0.25, 0.4219], ["O", "16f", 0.204, 0.0441, 0.6319]], "relaxed_in": "r²SCAN+U (U = 2.7 eV on Mo)", "starting_structure": "a calculated one from the Alexandria database"}, "ground_state": {"method": "r²SCAN+U", "program": "dft", "energy_above_hull_meV_per_atom": 0, "magnetic_order": "ferromagnetic"}, "notes_on_the_results": {"notes": ["The conductivity isn't settled, since the fitted force constants miss the cubic forces by 33.8%, where the limit is 25%. That is a failure of the fit, which in a magnet or a metal can come of the electrons changing their state as the atoms move.", "The solution itself came to 2.16 W/(m K), as a mean over directions. That and the figures below may be far off, and count as no values. The force constants were fitted to the forces in 64 randomly displaced supercells, with Born charges found by perturbation theory with PBEsol+U, on the crystal as relaxed in that, with a U of 4.38 eV on Mo.", "By direction, the solution came to 2.18 W/(m K) in the plane of a and b, and 2.10 along c.", "The heat capacity is 2.86 MJ/(m³ K). In displacements as large as classical thermal motion's, the cubic forces are 20% of the harmonic ones. The strongest bonds set that figure, which says little of a loosely held atom. Over all the modes, most of which carry little heat, the phonons' widths are on average 6.0% of their frequencies. Four-phonon collisions make 11% of the scattering of those that carry the heat.", "Half of the heat is carried by phonons below 61 cm⁻¹, and nine tenths below 204, in a spectrum that reaches 661. Half is carried by free paths of over 16 nm, in modes that hold 0.36% of the heat capacity. Half is carried by phonons that are faster than 3.0 km/s, and half by those that live longer than 4.7 ps. These medians follow whichever modes still carry the heat, so more scattering can raise them.", "By frequency, in steps of 50 cm⁻¹ from zero, the shares of the heat are 46, 27, 9, 8, 3, 2 and 2%, with 4% above 350. By branch, counted from the lowest at each wavevector, the first 6 carry 27, 17, 9, 2, 1 and 17%, and the other 60 together 27%.", "These are the 8 modes with the largest shares of the heat on this mesh of 250 wavevectors, each with its number of equivalent wavevectors, its frequency, speed and lifetime, and their joint share: branch 1 at q = (1/5, 0, 0), ×4, 30 cm⁻¹, 3.1 km/s, 34 ps, 10.3%; branch 1 at q = (1/5, 0, 1/5), ×8, 36 cm⁻¹, 3.0 km/s, 15 ps, 6.7%; branch 3 at q = (0, 0, 1/5), ×2, 41 cm⁻¹, 6.3 km/s, 16 ps, 6.2%; branch 6 at q = (1/5, 1/5, 0), ×4, 79 cm⁻¹, 5.7 km/s, 6.0 ps, 4.7%; branch 2 at q = (1/5, 0, 1/5), ×8, 36 cm⁻¹, 3.0 km/s, 10 ps, 4.5%; branch 6 at q = (1/5, 0, 1/5), ×8, 71 cm⁻¹, 5.9 km/s, 2.7 ps, 4.5%; branch 6 at q = (1/5, 1/5, 1/5), ×8, 88 cm⁻¹, 5.3 km/s, 3.1 ps, 3.9%; branch 2 at q = (1/5, 0, 0), ×4, 32 cm⁻¹, 3.5 km/s, 10 ps, 3.9%. The modes nearest Γ also stand for the longer waves that the mesh misses, so their shares, and those of the lowest frequencies, depend on the mesh.", "It would be 9% higher without four-phonon scattering, the same with one isotope of each element, and the same by relaxation times. Tunnelling between modes gives 31% of it, or 0.67 W/(m K), which is left out of the shares of the heat above. Our own correction for the longest sound waves, which phono3py's mesh samples poorly, gives 13% of the conductivity. In grains of 100 nm, whose walls scatter every phonon, it is 1.81 W/(m K), or 84% as much. That includes 0.67 W/(m K) of tunnelling, which was calculated again with the walls' scattering added to the modes' widths. Of the heat in those grains, tunnelling aside, half is carried below 73 cm⁻¹ and nine tenths below 244, and the lowest three branches carry 44%. With tunnelling, the conductivity within such a grain is 1.85 W/(m K) along a, 1.85 along b and 1.74 along c. Tunnelling isn't calculated again for the mean values without four-phonon scattering and with one isotope of each element, but is held at 0.67 W/(m K).", "By the fitted force constants, the lowest optical mode at Γ is 56 cm⁻¹, with 97% of its kinetic energy on La; and the lowest mode of the waves that double the cell, at q = (1/2, 0, 1/2), is 57 cm⁻¹, with 99% of its kinetic energy on La. A mode can be low because its atoms are heavy, so these shares needn't show which atom is held most loosely.", "At 600 K its phonons are strongly damped. Heat then also shifts their frequencies, which is left out, and can change the value by a third or more.", "A separate calculation of its harmonic spectrum, by frozen waves, found no imaginary mode at its own wavevectors.", "The remaining notes are on the crystal's structure and ground state.", "The crystal's relaxation began in space group Fd-3m with 22 atoms in the primitive cell, and didn't keep that symmetry.", "The gap depends on the magnetic order: on the k-points of the final runs in r²SCAN+U, an order with opposed spins at +16.7 meV per Mo has a gap about 0.3 eV wider than the given order's."]}, "run_times": {"this_property": ["Drawing of randomly displaced supercells: 2 s on 4 vCPUs (Intel Xeon).", "r²SCAN+U single point, 68 runs (spin-polarised): from 65 s (66 atoms, 9 k-points) to 18 min (88 atoms, 12 k-points) on 16 vCPUs, summing to 3.4 h.", "PBEsol+U single point, 4 runs (22 atoms, spin-polarised): from 9 s to 11 s (both of those: 3×3×3 k-mesh) on 4 vCPUs (AMD EPYC), summing to 38 s.", "PBEsol+U single point (22 atoms, 128 k-points, spin-polarised): 18 s on 16 vCPUs (AMD EPYC).", "PBEsol+U search for the lowest filling of the orbitals, 2 runs (22 atoms, 2×2×2 k-mesh, spin-polarised, light settings): 8 to 77 s each on 4 vCPUs (AMD EPYC).", "PBEsol+U relaxation, 2 runs (22 atoms, spin-polarised): 17 s (5×5×5 k-mesh, 2 steps) and 23 s (4×4×4 k-mesh, 8 steps) on 16 vCPUs (AMD EPYC).", "PBEsol+U single point with band energies, 3 runs (22 atoms, 5×5×5 k-mesh, spin-polarised): from 15 s (bands at 15 k-points) to 27 s (bands at 76 k-points) on 16 vCPUs (AMD EPYC), summing to 63 s.", "PBEsol+U DFPT permittivity and Born charges with their ground state (22 atoms, 75 k-points, 144-point k-mesh for the field's response in a reduced basis, spin-polarised): 6.9 min on 16 vCPUs (AMD EPYC).", "phono3py and FourPhonon, phonon Boltzmann transport with three-phonon scattering and randomly sampled four-phonon processes, after a fit of force constants to given forces (22 atoms, 250 three-phonon q-points): 5.4 min on 16 vCPUs (AMD EPYC).", "Together these used 58 vCPU-hours."]}}